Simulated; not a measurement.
{"formula": "K4BiNp3S8", "space_group": "R-3m", "property": "band gap", "method": {"name": "HSE06, without phonons or spin–orbit coupling", "program": "dft", "known_error": "We have no test on such magnets, and in our tests on four magnetic dioxides of actinides HSE06 missed the measured gap by 0.3 eV on average."}, "notes": ["Whether the gap is direct is left open, since the calculated cell is nearly 4 copies of a smaller one, whose bands it folds together.", "Spin–orbit coupling, which is left out, may narrow or close this gap.", "In our tests on 266 insulators with bismuth, it took 0.45 eV off the gap in the median, and up to 1.7.", "HSE06 with spin–orbit coupling isn't set up here for magnets.", "The remaining notes are on the crystal's structure and ground state.", "A partly filled 5f shell has several states in r²SCAN, and a calculation can end in one that is up to 0.1 eV per atom above the lowest, with another gap and another ranking of the magnetic orders.", "The ground state's moments on neptunium are the spins alone, without the orbital moments that spin–orbit coupling brings. The real moments on neptunium, and their order, may be quite different, or they may vanish.", "r²SCAN puts the filled 5f levels of neptunium too high and the empty ones too low, so the real gap may be much wider than r²SCAN's.", "The ground state's two gaps alone don't show whether spin–orbit coupling has inverted the bands.", "r²SCAN+rVV10 can choose the wrong magnetic order, or give one to a crystal that really has none."], "caution": "Some of these results are doubtful; see the notes after them.", "structure": {"cell": {"a": 8.281, "c": 21.828}, "sites": [["K", "3a", 0, 0, 0], ["K", "9e", 0.5, 0, 0], ["Bi", "3b", 0, 0, 0.5], ["Np", "9d", 0.5, 0, 0.5], ["S", "6c", 0, 0, 0.2361], ["S", "18h", 0.1655, 0.8345, 0.0964]], "relaxed_in": "r²SCAN+rVV10", "starting_structure": "a calculated one from the Alexandria database"}, "values": {"band_gap_eV": 1.62, "gap_type": null, "least_direct_gap_eV": null, "band_gap_with_spin_orbit_eV": null}, "ground_state": {"method": "r²SCAN+rVV10", "program": "dft", "energy_above_hull_meV_per_atom": 0, "band_gap_eV": 0.75, "band_gap_with_spin_orbit_eV": 0.3, "magnetic_order": "ferromagnetic", "kind_of_order_is_decided_in_this_method": false}, "notes_on_the_results": {"notes": ["HSE06's state is the lower of two that were found with the d or f orbitals filled differently, by 17 meV per atom.", "The remaining notes are on the crystal's structure and ground state.", "The magnetic order is undecided, since the lowest states are too close to rank with confidence.", "The gap depends on the order: in r²SCAN+rVV10 and on the same k-points, another state, with opposed spins and no net moment, has a gap that is 0.16 eV wider."]}, "run_times": {"this_property": ["HSE06 single point with band energies, 2 runs (16 atoms, 16 k-points, bands at 2 k-points, spin-polarised): 4.5 to 7.5 min each on 16 vCPUs (Intel Xeon).", "PBEsol+U single point, with its SCF unconverged (16 atoms, 9 k-points, spin-polarised): 52 s on 4 vCPUs (Intel Xeon).", "PBEsol+U single point, 2 runs (16 atoms, 9 k-points, spin-polarised): 19 s to 2.8 min each on 4 vCPUs (Intel Xeon).", "PBEsol+U search for the lowest filling of the orbitals (16 atoms, 9 k-points, spin-polarised, light settings): 3.8 min on 4 vCPUs (Intel Xeon).", "Together these used 3.7 vCPU-hours."]}}